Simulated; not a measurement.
{"material": "amorphous SiO₂/largely crystalline HfO₂ with an oxide layer of 75% Yb and 25% Ba", "family": "dipole layers between amorphous silica and largely crystalline hafnia", "design": {"dopant": "Ba", "codopant": "Yb", "share": 75}, "added_cations_1e14_per_cm2": {"Ba": 1.81, "Yb": 5.44}, "method": "Learned potentials made this structure. NEP89 quenched the two films, and PET-MAD relaxed them, and then, with every mass set to 25 u, melted the middle of the stack at 5000 K, held it at 3200 K for 4.5 ps, cooled it to 1400 K in 9 ps and then to 100 K, and relaxed it. r²SCAN in VASP at 420 eV (PAW, Γ point, dipole correction) then relaxed it for up to 12 steps, towards 0.12 eV/Å. Atoms tagged 0 stayed where the potentials put them, and those tagged 2 moved as one body. A threshold shift is the vacuum step of a blank, which is the same stack with a layer of HfO₂, less this stack's. The learned potential is poor for open 4f shells, so it melted Lu in place of Yb, and only the DFT relaxation tells the two apart. There Yb is trivalent, with its 4f electrons held in the core, so their levels are left out of the gap. Our DFT code has no PAW file of Eu, Gd or Yb with 4f in the core, so VASP calculated these cells. The undoped ones are our DFT code's.", "check_against_measurements": "This method missed its check: for six elements, differences between mean shifts were 0.32 V off, where 0.25 was allowed and predicting no change gives 0.44. That supports a large change's direction, and not its size. The other quantities are unchecked. No measured shift was compared for Ba. No measured shift was compared for Yb.", "limits": "There is no silicon channel, gate metal or fixed charge, and the layer was put at the interface by hand. The potentials have no explicit long-range electrostatics. PET-MAD's energies favour large dipoles more than r²SCAN's do, so it probably exaggerates differences between layers. The slab's free faces can set its gap. The melt's height is fixed by an assumed volume for each oxide, which the added thickness mostly repeats.", "note": "This is one small glass. Its step scatters from glass to glass by 0.6 to 1.2 V, depending on the layer, so only the mean of many is a prediction. A state's shares are of its weight inside VASP's PAW spheres, and another division would give other shares.", "zero_of_the_shifts": "The blank only adds HfO₂ to HfO₂, which should shift nothing, yet its vacuum step lies 0.26 ± 0.05 V from that of the stack with no layer, for an unknown cause. So the zero of these shifts is unsure by about that much, and those from the blank were mostly more negative than the measured ones.", "threshold_shift_of_all_cells_V": {"mean": -0.688, "standard_error": 0.084, "cells": 128, "mean_from_the_stack_with_no_layer": -0.423}, "r2SCAN": {"vacuum_step_hafnia_less_silica_eV": -2.359, "slab_gap_eV": 3.149, "highest_filled_state_shares": {"Si": 0.01, "O": 0.9, "Hf": 0.0, "Yb": 0.09, "Ba": 0.0}, "lowest_empty_state_shares": {"Si": 0.0, "O": 0.14, "Hf": 0.8, "Yb": 0.06, "Ba": 0.0}, "threshold_shift_V": 0.446, "largest_force_left_eV_per_angstrom": 0.158, "dopants": {"Ba": {"effective_coordination_number": 7.53, "oxygen_bond_angstrom": 2.837, "share_of_its_oxygens_on_Si": 0.71, "share_of_its_oxygens_on_Hf": 0.43}, "Yb": {"effective_coordination_number": 5.01, "oxygen_bond_angstrom": 2.168, "share_of_its_oxygens_on_Si": 0.57, "share_of_its_oxygens_on_Hf": 0.46}}, "Si_O_Si_bridges": 41, "oxygens_on_one_Si": 14, "O_O_bonds": 0}, "structure_from_the_learned_potentials": {"cell_angstrom": [10.5, 10.5, 29.0], "elements": "Si Si O O O O Si Si O Si Si Si O O Si O O O O O Si Si Si O Si Si O O Si Si O Si O O O O O Si Si O O O O O O O O O O O Si O Si O O O Si O O O Si O O O O O O O O Si Si O O O O O O O O Hf Hf O Hf Hf O O Hf O O Hf Hf O O O Hf O O O O O O O Hf O O Hf Hf Hf Hf O O Hf Hf O O O Hf Hf O O O O O O Hf O O Hf Hf O O O O Hf O O Hf O O O Hf O Hf O O O O O Yb O Yb Yb O O Ba Yb O Ba Yb O O O Yb", "tags": "0101000101110111110101010110000011101111000110111011010110100001100110101222221122222221122112121212111111122221122122211121221212122111112211111111111111111111111", "positions_angstrom": [[0.085, 1.847, 6.366], [1.021, 8.113, 9.409], [5.733, 1.923, 9.029], [9.924, 3.543, 10.095], [9.48, 2.924, 5.735], [9.494, 8.159, 6.306], [8.336, 3.964, 6.362], [1.716, 9.92, 12.009], [6.788, 7.422, 6.076], [3.312, 1.591, 11.065], [6.833, 1.219, 10.03], [9.761, 3.721, 11.711], [6.843, 3.628, 5.787], [4.662, 4.256, 14.054], [5.237, 9.481, 10.639], [5.576, 4.448, 11.537], [8.497, 8.209, 10.935], [0.396, 9.579, 12.989], [8.656, 5.58, 6.258], [1.425, 1.028, 14.846], [0.212, 9.227, 6.657], [1.51, 5.419, 12.992], [4.4, 2.756, 8.634], [9.38, 7.845, 14.284], [8.275, 7.118, 6.738], [8.698, 7.085, 9.845], [1.511, 8.928, 10.738], [4.267, 8.167, 5.295], [3.259, 9.254, 6.045], [3.869, 7.798, 8.413], [1.657, 8.867, 5.934], [5.261, 3.991, 6.048], [4.192, 0.278, 10.696], [7.786, 5.772, 10.295], [2.975, 9.801, 13.018], [4.216, 2.88, 5.423], [5.63, 8.977, 12.112], [7.004, 1.135, 13.234], [7.088, 5.188, 11.647], [3.485, 2.825, 9.991], [1.594, 2.156, 5.817], [10.28, 0.24, 6.17], [2.362, 7.375, 8.841], [4.702, 8.215, 9.75], [10.15, 2.444, 12.567], [8.092, 7.309, 8.358], [8.314, 1.603, 9.507], [0.256, 4.959, 12.092], [6.93, 6.286, 12.801], [3.715, 9.208, 7.616], [8.352, 8.062, 15.642], [1.317, 7.061, 13.185], [5.203, 6.975, 5.974], [8.569, 6.815, 16.702], [8.313, 3.641, 7.942], [6.66, 1.54, 11.673], [0.469, 8.223, 13.983], [0.012, 2.103, 7.968], [6.543, 10.132, 9.896], [4.516, 6.73, 7.414], [3.172, 1.799, 6.094], [5.078, 5.465, 5.348], [3.427, 1.845, 7.705], [3.81, 2.442, 12.428], [10.353, 6.996, 9.644], [3.462, 0.288, 5.538], [4.916, 3.97, 7.66], [1.84, 0.968, 11.396], [7.631, 2.287, 14.231], [9.313, 2.744, 8.836], [4.278, 4.106, 12.5], [0.502, 9.185, 8.276], [5.581, 0.629, 17.802], [4.423, 4.296, 21.892], [1.946, 2.541, 23.65], [4.755, 6.046, 23.704], [10.005, 2.539, 23.705], [1.946, 6.043, 23.651], [8.31, 2.541, 20.053], [9.661, 5.952, 18.296], [3.312, 9.543, 22.177], [7.195, 9.544, 23.649], [5.9, 7.792, 23.279], [0.648, 4.288, 23.28], [4.422, 0.794, 21.893], [1.895, 7.794, 21.692], [0.648, 7.79, 23.278], [2.902, 7.878, 18.048], [8.28, 6.242, 19.882], [0.651, 0.789, 23.28], [8.563, 9.542, 22.177], [1.584, 4.762, 14.445], [5.662, 9.608, 19.868], [9.675, 0.79, 21.892], [4.278, 2.352, 17.971], [7.145, 7.789, 21.692], [3.749, 9.847, 16.089], [1.946, 9.541, 23.65], [0.33, 0.792, 17.895], [7.197, 6.045, 23.652], [5.553, 7.914, 18.013], [3.052, 9.516, 20.022], [7.028, 4.226, 19.612], [6.112, 2.954, 16.784], [5.761, 2.65, 19.495], [1.547, 7.83, 19.613], [1.77, 4.269, 19.525], [3.311, 6.045, 22.177], [5.898, 0.792, 23.28], [4.754, 9.542, 23.704], [7.193, 2.541, 23.649], [4.259, 9.538, 18.239], [7.134, 1.447, 16.176], [10.006, 6.04, 23.702], [1.895, 4.292, 21.694], [4.425, 5.957, 16.262], [8.562, 2.539, 22.178], [8.562, 6.04, 22.177], [4.752, 2.546, 23.705], [8.145, 9.369, 19.89], [3.071, 2.538, 19.968], [0.062, 7.781, 18.148], [9.673, 4.288, 21.893], [0.552, 5.959, 19.826], [3.312, 2.544, 22.177], [7.145, 0.792, 21.693], [8.095, 0.982, 18.096], [5.897, 4.294, 23.281], [9.6, 2.576, 18.165], [7.142, 4.294, 21.694], [8.306, 4.283, 18.086], [1.895, 0.794, 21.692], [9.673, 7.791, 21.89], [6.735, 7.831, 19.67], [5.808, 0.707, 14.316], [3.05, 6.056, 19.99], [6.791, 0.827, 19.595], [5.781, 5.83, 19.432], [4.424, 7.794, 21.89], [10.005, 9.54, 23.704], [1.612, 0.824, 19.643], [1.151, 8.532, 15.379], [4.202, 6.278, 18.185], [2.958, 0.728, 18.127], [0.376, 4.321, 17.867], [3.301, 4.292, 18.005], [0.526, 9.607, 19.886], [0.525, 2.581, 19.714], [9.506, 9.648, 18.28], [2.968, 5.082, 12.225], [1.679, 10.259, 16.395], [3.628, 0.951, 14.385], [8.616, 9.519, 16.3], [8.174, 0.002, 13.299], [7.05, 4.942, 15.121], [7.586, 8.406, 12.75], [6.926, 7.935, 14.921], [4.315, 7.919, 14.33], [3.197, 4.341, 15.642], [9.093, 2.179, 16.189], [8.203, 4.084, 12.117], [3.595, 2.334, 16.086], [9.88, 1.293, 14.173]]}, "structure_after_r2SCAN": {"cell_angstrom": [10.5, 10.5, 29.0], "elements": "Si Si O O O O Si Si O Si Si Si O O Si O O O O O Si Si Si O Si Si O O Si Si O Si O O O O O Si Si O O O O O O O O O O O Si O Si O O O Si O O O Si O O O O O O O O Si Si O O O O O O O O Hf Hf O Hf Hf O O Hf O O Hf Hf O O O Hf O O O O O O O Hf O O Hf Hf Hf Hf O O Hf Hf O O O Hf Hf O O O O O O Hf O O Hf Hf O O O O Hf O O Hf O O O Hf O Hf O O O O O Yb O Yb Yb O O Ba Yb O Ba Yb O O O Yb", "tags": "0101000101110111110101010110000011101111000110111011010110100001100110101222221122222221122112121212111111122221122122211121221212122111112211111111111111111111111", "positions_angstrom": [[0.085, 1.847, 6.366], [1.025, 8.103, 9.376], [5.733, 1.923, 9.029], [9.9, 3.522, 10.108], [9.48, 2.924, 5.735], [9.494, 8.159, 6.306], [8.336, 3.964, 6.362], [1.786, 9.912, 11.927], [6.788, 7.422, 6.076], [3.348, 1.578, 11.016], [6.86, 1.208, 9.969], [9.801, 3.697, 11.719], [6.843, 3.628, 5.787], [4.825, 4.302, 13.851], [5.268, 9.491, 10.574], [5.683, 4.379, 11.344], [8.594, 8.183, 10.878], [0.486, 9.543, 12.928], [8.656, 5.58, 6.258], [1.624, 0.837, 14.75], [0.212, 9.227, 6.657], [1.661, 5.392, 12.788], [4.4, 2.756, 8.634], [9.574, 7.649, 14.079], [8.275, 7.118, 6.738], [8.767, 7.047, 9.796], [1.521, 8.95, 10.668], [4.267, 8.167, 5.295], [3.259, 9.254, 6.045], [3.869, 7.798, 8.413], [1.657, 8.867, 5.934], [5.261, 3.991, 6.048], [4.212, 0.273, 10.608], [7.892, 5.718, 10.231], [3.079, 9.738, 12.875], [4.216, 2.88, 5.423], [5.706, 9.043, 12.055], [7.128, 1.156, 13.138], [7.14, 5.186, 11.556], [3.487, 2.846, 9.984], [1.594, 2.156, 5.817], [10.28, 0.24, 6.17], [2.362, 7.375, 8.841], [4.706, 8.197, 9.756], [10.203, 2.421, 12.572], [8.092, 7.309, 8.358], [8.337, 1.572, 9.459], [0.349, 4.902, 12.019], [6.863, 6.338, 12.645], [3.715, 9.208, 7.616], [8.626, 8.057, 15.436], [1.481, 7.038, 12.819], [5.203, 6.975, 5.974], [8.74, 6.896, 16.606], [8.313, 3.641, 7.942], [6.707, 1.543, 11.607], [0.642, 8.088, 13.756], [0.012, 2.103, 7.968], [6.568, 10.121, 9.817], [4.516, 6.73, 7.414], [3.172, 1.799, 6.094], [5.078, 5.465, 5.348], [3.427, 1.845, 7.705], [3.927, 2.393, 12.368], [10.405, 6.938, 9.586], [3.462, 0.288, 5.538], [4.916, 3.97, 7.66], [1.879, 0.976, 11.379], [7.744, 2.327, 14.11], [9.313, 2.744, 8.836], [4.402, 4.051, 12.324], [0.502, 9.185, 8.276], [5.801, 0.626, 17.501], [4.677, 4.258, 21.558], [2.201, 2.502, 23.316], [5.01, 6.008, 23.37], [10.26, 2.5, 23.371], [2.201, 6.005, 23.317], [8.572, 2.507, 19.729], [9.926, 5.929, 18.036], [3.567, 9.504, 21.843], [7.45, 9.506, 23.315], [6.155, 7.754, 22.945], [0.903, 4.25, 22.946], [4.677, 0.756, 21.559], [2.149, 7.755, 21.357], [0.902, 7.751, 22.944], [3.154, 7.858, 17.745], [8.554, 6.199, 19.61], [0.906, 0.751, 22.946], [8.818, 9.503, 21.843], [1.784, 4.88, 14.301], [5.937, 9.556, 19.541], [9.93, 0.752, 21.558], [4.487, 2.328, 17.745], [7.4, 7.751, 21.358], [3.948, 9.749, 15.848], [2.201, 9.503, 23.316], [0.557, 0.769, 17.643], [7.451, 6.006, 23.317], [5.79, 7.869, 17.744], [3.325, 9.468, 19.721], [7.256, 4.14, 19.27], [6.337, 3.054, 16.71], [5.996, 2.567, 19.282], [1.82, 7.803, 19.306], [2.002, 4.243, 19.22], [3.566, 6.007, 21.843], [6.152, 0.754, 22.945], [5.009, 9.504, 23.37], [7.447, 2.503, 23.315], [4.518, 9.504, 17.931], [7.269, 1.522, 15.994], [10.26, 6.001, 23.368], [2.15, 4.254, 21.36], [4.668, 5.925, 16.018], [8.816, 2.501, 21.844], [8.817, 6.002, 21.843], [5.007, 2.507, 23.371], [8.4, 9.321, 19.618], [3.316, 2.502, 19.658], [0.359, 7.76, 17.856], [9.927, 4.25, 21.559], [0.817, 5.934, 19.532], [3.567, 2.506, 21.843], [7.399, 0.753, 21.359], [8.312, 0.903, 17.813], [6.152, 4.255, 22.946], [9.855, 2.55, 17.882], [7.397, 4.255, 21.36], [8.593, 4.273, 17.808], [2.15, 0.756, 21.358], [9.928, 7.753, 21.556], [7.016, 7.768, 19.35], [5.984, 0.724, 14.279], [3.308, 6.041, 19.691], [7.017, 0.772, 19.303], [6.066, 5.775, 19.107], [4.678, 7.756, 21.556], [10.26, 9.501, 23.37], [1.853, 0.802, 19.329], [1.448, 8.258, 15.112], [4.464, 6.261, 17.913], [3.201, 0.67, 17.848], [0.635, 4.289, 17.588], [3.535, 4.273, 17.752], [0.8, 9.574, 19.583], [0.789, 2.56, 19.43], [9.749, 9.626, 18.028], [3.082, 4.996, 12.011], [1.861, 9.961, 16.212], [3.801, 0.833, 14.269], [9.153, 9.512, 15.941], [8.282, 0.008, 13.165], [7.25, 4.982, 14.915], [7.654, 8.432, 12.644], [7.155, 8.012, 14.807], [4.39, 7.731, 14.004], [3.4, 4.326, 15.44], [9.298, 2.151, 15.973], [8.277, 4.166, 12.177], [3.854, 2.32, 15.86], [10.059, 1.119, 14.094]]}, "run_times": ["melt and quench of 2 cells with the learned potential PET-MAD, 64 runs (163 atoms): 3,443 to 9,035 s each on 4 vCPUs (AMD EPYC, Intel Xeon).", "r²SCAN relaxation in VASP, 128 runs (163 atoms): 1,469 to 5,126 s each on 16 vCPUs (AMD EPYC, Intel Xeon).", "HSE06 single point in VASP, 4 runs (163 atoms): 1,320 to 2,649 s each on 16 vCPUs (AMD EPYC, Intel Xeon)."]}